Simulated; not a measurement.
{"formula": "K3NaTh2O6", "space_group": "C2/c", "property": "point defect", "of": {"defect": "Ba on K's site", "site": ["K", "8f", 0.2326, 0.0776, 0.4998]}, "method": {"name": "DD-RSH-CAM supercell at one k-point, with the atoms held where r²SCAN left them after a search in PBEsol, and corrected for its size", "program": "VASP 6.6.1, with our DFT code for the band gap and the permittivities, and pydefect 0.10.1 for the correction", "known_error": "Seventeen donors' levels were 0.19 eV from measured ones on average, but the six deeper than 0.1 eV were 0.4 off and the worst 1.7."}, "notes": ["Each charge's spin was chosen at a k-point that splits degenerate levels, and in PBEsol unless another came close there, so a higher one may be the true one. Only the nearest neighbours are listed, so longer bonds may be left out.", "The remaining notes are on the crystal's structure and ground state.", "The gap in r²SCAN is typically 20 to 30% too narrow, by our tests.", "With spin–orbit coupling a gap in r²SCAN is usually too narrow, so it needn't be nearer the real one than the gap without."], "caution": "Some of these results are doubtful; see the notes after them.", "values": {"host_band_gap_eV": 7.06, "stable_charges": [1, 0, -1], "further_charges_may_be_stable": true, "transition_levels": [{"charges": "+1/0", "above_valence_band_eV": 6.61, "below_conduction_band_eV": 0.45}, {"charges": "0/-1", "above_valence_band_eV": 6.77, "below_conduction_band_eV": 0.29}]}, "structure": {"cell": {"a": 6.292, "b": 10.904, "c": 12.613, "beta": 99.54}, "sites": [["K", "4c", 0.25, 0.25, 0], ["K", "8f", 0.2326, 0.0776, 0.4998], ["Na", "4e", 0, 0.9164, 0.25], ["Th", "4e", 0, 0.2506, 0.25], ["Th", "4e", 0, 0.5833, 0.25], ["O", "8f", 0.0991, 0.4166, 0.1517], ["O", "8f", 0.151, 0.2671, 0.6521], ["O", "8f", 0.1503, 0.0995, 0.1527]], "relaxed_in": "r²SCAN", "starting_structure": "a measured one from the Crystallography Open Database"}, "ground_state": {"method": "r²SCAN", "program": "our DFT code", "energy_above_hull_meV_per_atom": 3, "magnetic_order": "none"}, "notes_on_the_results": {"notes": ["Charges from +1 to −1 were calculated, in a supercell of 72 atoms whose images lie 10.9 Å apart. There, at one mean-value k-point, away from Γ, VASP relaxed 14 defect structures with PBEsol, and then, with r²SCAN, the best at each charge that the defect held. A relaxation stops, often at its first step in the second functional, once it is predicted to gain under 4 meV more in the first or 8 meV in the second, and that gain is counted. One that runs out of steps may have up to 50 meV left. The size correction (after Kumagai and Oba) uses a static permittivity of 8.9 to 14.8 by axis. Of two sites it is on the one that is lowest at a charge of +1, by 0.06 eV in PBEsol. Its other charges were started only there, and on another site its levels may differ.", "VASP then ran DD-RSH-CAM on four of the defect's structures and on the perfect cell, with the atoms held. Those are the states that were stable in r²SCAN or might become so, and the hybrid hasn't tested any other charge. The valence-band top is the perfect cell's highest level, moved by r²SCAN's step from its k-point to the true top, and the gap of 7.1 eV is DD-RSH-CAM's by our DFT code. These values leave out spin–orbit coupling, which narrows the ground state's gap by 0.22 eV. DD-RSH-CAM's share of exact exchange falls from 100% at short range to 31% at long range, which is the inverse of the crystal's electronic permittivity, and is half way between at 0.4 Å. Where a band edge is made of f levels, DD-RSH-CAM's gap can be far too wide. In our tests of CeO₂ and ThO₂, whose f shells are empty, it is 5.0 and 7.3 eV, where HSE06 gives 3.6 and 6.1.", "As the Fermi level rises through the gap, the defect's charge goes from +1 to 0, then −1. (+1/0) lies 6.61 eV above the valence-band top and 0.45 eV below the conduction-band bottom. (0/−1) lies 6.77 eV above the valence-band top and 0.29 eV below the conduction-band bottom.", "Counting from the valence-band top, the study from r²SCAN's energies, in HSE06's gap of 5.3 eV, has (+1/0) at 4.66 eV. That puts (+1/0) 0.61 eV below HSE06's conduction-band bottom. That study's energy at a charge of 0 isn't plain r²SCAN's, whose self-interaction tends to spread a carrier. The trapped electron's energy is taken from its orbital, as calculated in the same structure without that carrier. Not all of that study's levels are settled.", "At a charge of +1, it has 6 O at 2.67 to 2.84 Å, where K had 6 O at 2.74 to 2.92 Å. At a charge of 0, with one unpaired electron and 42% of the atoms' spin on one Ba, it has 6 O at 2.76 to 2.89 Å, where K had 6 O at 2.74 to 2.92 Å. At a charge of −1, with two unpaired electrons and 35% of the atoms' spin on one Ba, it has 6 O at 2.83 to 2.95 Å, where K had 6 O at 2.74 to 2.92 Å.", "With self-interaction taken out, the study in r²SCAN traps an electron 0.61 eV from the conduction-band bottom, at a charge of 0. Methods can differ by half an eV or more on such a carrier, even on one structure.", "No starting structure put a second electron into the first one's distortion, so a state with two may lie lower than any here, which would deepen its level or add one.", "The charge 0 is stable by only 0.08 eV, which is within this method's error, so it may not be stable at all."]}, "run_times": {"this_property": ["Our DFT code, r²SCAN DFPT permittivity and Born charges with their ground state (24 atoms, 30 k-points, further k-points of its own for the field's response): 28 s on 16 vCPUs (AMD EPYC).", "Our DFT code, RPA@r²SCAN dielectric matrix at one q-point with its ground state (24 atoms, 3 k-points, 1,780 empty bands, 150 eV screening cutoff): 1.7 min on 16 vCPUs (Intel Xeon).", "Our DFT code, DD-RSH-CAM single point (24 atoms, 12 k-points): 1.7 min on 16 vCPUs (Intel Xeon).", "Our DFT code, DD-RSH-CAM's screened stand-in single point with band energies (24 atoms, 12 k-points, bands at 1 k-point): 2.5 min on 16 vCPUs (Intel Xeon).", "Our DFT code, r²SCAN single point (24 atoms, 30 k-points): 11 s on 4 vCPUs (AMD EPYC).", "Our DFT code, HSE06 single point with band energies (24 atoms, 12 k-points, bands at 1 k-point): 1.8 min on 16 vCPUs (Intel Xeon).", "Our DFT code, r²SCAN single point with band energies (24 atoms, 50 k-points, bands at 4 k-points): 15 s on 16 vCPUs (Intel Xeon).", "Our DFT code, r²SCAN DFPT Γ-point phonons, permittivity and Born charges with their ground state (24 atoms, 30 k-points, further k-points of its own for the field's response): 64 s on 16 vCPUs (AMD EPYC).", "pydefect, finite-size charge corrections, 23 runs: 2 to 4 s each on 4 vCPUs (AMD EPYC), summing to 62 s.", "Its runs, timed or not, include those on the perfect crystal, and the semilocal search for the defect's structures."]}}